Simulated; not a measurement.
{"formula": "BaMnCl4", "space_group": "I4_1/amd", "property": "Bader charges", "method": {"name": "r²SCAN+U+rVV10 (U = 1.7 eV on Mn), with Bader's analysis of the density", "program": "our DFT code", "known_error": "In our tests on over 100 crystals, our DFT code's and VASP's mean charges of an element differed by 0.01 e in the median, and by about 0.3 e at most, in perchlorates, where our DFT code's match a calculation with all the electrons."}, "notes": ["A Bader charge is not an oxidation state: in a salt it's usually smaller, and in an alloy it also counts how the atoms share the space.", "Our own script averages the atoms' charges, and gives any maximum of the density on a bond between two like atoms of a non-metal or metalloid to those atoms.", "The remaining notes are on the crystal's structure and ground state.", "In our tests on five chlorides and bromides, the gap in r²SCAN with a U was up to 1.5 eV too narrow.", "r²SCAN+U+rVV10 can choose the wrong magnetic order, or give one to a crystal that really has none."], "values": {"mean_charges_e": {"Ba": 1.64, "Mn": 1.42, "Cl": -0.76}, "mean_basin_volumes_Å3": {"Ba": 26.2, "Mn": 14.3, "Cl": 35.8}}, "structure": {"origin_choice": 2, "cell": {"a": 9.647, "c": 8.461}, "sites": [["Ba", "4a", 0, 0.75, 0.125], ["Mn", "4b", 0, 0.25, 0.375], ["Cl", "16h", 0, 0.0657, 0.1914]], "relaxed_in": "r²SCAN+U+rVV10 (U = 1.7 eV on Mn)", "starting_structure": "a calculated one from the Alexandria database"}, "ground_state": {"method": "r²SCAN+U+rVV10", "program": "our DFT code", "energy_above_hull_meV_per_atom": 79, "magnetic_order": "antiferromagnetic"}, "notes_on_the_results": {"notes": ["The basins leave out 7% of the cell, where the density is under 0.001 electrons per bohr³."]}, "run_times": {"this_property": ["Our DFT code, r²SCAN+U+rVV10 single point with Bader charges (12 atoms, 5×5×5 k-mesh, spin-polarised): 35 s on 16 vCPUs (Intel Xeon)."]}}